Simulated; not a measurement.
{"formula": "Lu2ZnS4", "space_group": "Pnma", "property": "refractive index and optical absorption", "method": {"name": "r²SCAN by independent particles, moved to HSE06's gap, without excitons, local fields, phonons or spin–orbit coupling", "program": "dft", "known_error": "In our tests on 54 crystals with direct gaps over 1.2 eV, it missed the refractive index measured below the gap by 3% on average, while Abbe numbers were about a quarter too high, and absorption near the edge was often only half the measured."}, "notes": ["The onsets share the error of HSE06's gap. In our tests on 150 semiconductors to which it gave 1 to 4 eV, HSE06 missed the measured gap by 0.3 eV on average, and was up to about 1 eV too narrow in ionic ones.", "The remaining notes are on the crystal's structure and ground state.", "The gap in r²SCAN is typically 20 to 30% too narrow, by our tests."], "structure": {"cell": {"a": 13.235, "b": 7.691, "c": 6.239}, "sites": [["Lu", "4a", 0, 0, 0], ["Lu", "4c", 0.235, 0.25, 0.4974], ["Zn", "4c", 0.4086, 0.25, 0.9129], ["S", "4c", 0.0714, 0.25, 0.745], ["S", "4c", 0.4099, 0.25, 0.2775], ["S", "8d", 0.168, 0.5106, 0.2434]], "relaxed_in": "r²SCAN", "starting_structure": "a calculated one from the Materials Project"}, "values": {"refractive_index_at_long_wavelengths": 2.35, "electronic_permittivity": 5.51, "refractive_index_at_589_nm": 2.45, "refractive_index_at_589_nm_by_polarisation": {"along a": 2.45, "along b": 2.46, "along c": 2.45}, "birefringence_at_long_wavelengths": 0.011, "birefringence_at_589_nm": 0.015, "abbe_number": 17, "onset_of_direct_absorption_at_1_per_μm_eV": 3.87, "onset_above_band_gap_eV": 0.52, "onset_of_direct_absorption_at_10_per_μm_eV": 4.36, "direct_absorption_at_589_nm_per_μm": 0, "efficiency_of_an_ideal_solar_cell_0.5_μm_thick_by_direct_absorption_percent": 0.5}, "ground_state": {"method": "r²SCAN", "program": "dft", "energy_above_hull_meV_per_atom": 12, "magnetic_order": "none"}, "notes_on_the_results": {"notes": ["Every transition is moved up by 0.65 eV, which makes the least direct gap 3.35 eV, as in HSE06. That is also its band gap.", "The transition across r²SCAN's least direct gap, at Γ, is weak: its Kane energy 2|p|²/m is 0.22 eV, as a mean over polarisations (0.54 along a, 0.00 along b and 0.11 along c). That is summed over the 2 transitions within about 0.03 eV of the lowest. The first transition at that point whose mean Kane energy is 1 eV or more lies 1.08 eV higher.", "Direct absorption that is under 1 per μm, but can still matter in a thick piece, begins at the least direct gap of 3.35 eV.", "The polarisations' onsets lie close together: their spread, from where one reaches 1 per μm to where all do, is 0.03 eV.", "Up to 10 eV, the mean ε₂, smoothed by 0.1 eV, has peaks of 8.8 at 5.3 eV and 7.6 at 7.7 eV."]}, "run_times": {"this_property": ["HSE06 single point with band energies (28 atoms, 18 k-points, bands at 4 k-points): 39 s on 32 vCPUs (AMD EPYC).", "r²SCAN single point with independent-particle optics (28 atoms, 36 k-points, 18-point k-mesh for the optics, 330 bands, k·p interpolation between the k-points): 2.9 min on 4 vCPUs (AMD EPYC).", "r²SCAN single point with independent-particle optics (28 atoms, 36 k-points, 1 k-point for the optics, 94 empty bands): 72 s on 4 vCPUs (AMD EPYC).", "Together these used 37 vCPU-minutes."]}}